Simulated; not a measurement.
{"formula": "BaAgAs", "space_group": "P6_3/mmc", "property": "point defect", "of": {"defect": "C on As's site"}, "method": {"name": "HSE06 supercell at one k-point, with the atoms held where r²SCAN+rVV10 left them after a search in PBEsol, and corrected for its size", "program": "VASP 6.6.1, with our DFT code for the band gap and the permittivities, and pydefect 0.10.1 for the correction"}, "notes": ["Only the nearest neighbours are listed, so longer bonds may be left out.", "A shallow level's depth isn't the hybrid's own, since the model takes its mass and permittivity from the study in r²SCAN."], "caution": "Some of these results are doubtful; see the notes after them.", "structure": {"cell": {"a": 4.607, "c": 8.91}, "sites": [["Ba", "2a", 0, 0, 0], ["Ag", "2c", "1/3", "2/3", 0.25], ["As", "2d", "1/3", "2/3", 0.75]], "relaxed_in": "r²SCAN+rVV10", "starting_structure": "a measured one from the Crystallography Open Database"}, "values": {"host_band_gap_eV": 0.69, "stable_charges": [0, -1], "transition_levels": [{"charges": "0/-1", "above_valence_band_eV": 0.0, "below_conduction_band_eV": 0.69, "kind": "shallow acceptor"}]}, "ground_state": {"method": "r²SCAN+rVV10", "program": "our DFT code", "energy_above_hull_meV_per_atom": 0, "magnetic_order": "none"}, "notes_on_the_results": {"notes": ["Charges from +1 to −1 were calculated, in a supercell of 48 atoms whose images lie 12.0 Å apart. There, at one mean-value k-point, away from Γ, VASP relaxed 13 defect structures with PBEsol, and then, with r²SCAN+rVV10, the best at each charge that the defect held. A relaxation stops, often at its first step in the second functional, once it is predicted to gain under 4 meV more in the first or 8 meV in the second, and that gain is counted. One that runs out of steps may have up to 50 meV left. The size correction (after Kumagai and Oba) uses a static permittivity of 20 to 22 by axis, from our DFT code's perturbation theory with r²SCAN. That functional gives this crystal a direct gap of only 0.41 eV, so the permittivity is a rough one, from a coarse k-mesh that avoids the points of high symmetry.", "VASP then ran HSE06 on two of the defect's structures and on the perfect cell, with the atoms held. Those are the states that were stable in r²SCAN or might become so, and the hybrid hasn't tested any other charge. The valence-band top is the perfect cell's highest level, moved by r²SCAN's step from its k-point to the true top, and the gap of 0.7 eV is HSE06's by our DFT code.", "As the Fermi level rises through the gap, the defect's charge goes from 0 to −1. (0/−1) is shallow: no deeper state of its hole was found, and a hydrogen-like model with a calculated band mass of 0.18 free-electron masses binds it by under 0.01 eV. No positive state was found to be stable in the gap.", "Counting from the valence-band top, the study from r²SCAN+rVV10's energies, in the same gap, has (0/−1) shallow, under 0.01 eV from the valence-band top by a hydrogen-like model.", "At a charge of −1, it has 3 Ag at 2.25 Å and 3 Ba at 3.13 to 3.16 Å, where As had 3 Ag at 2.66 Å and 6 Ba at 3.47 Å (of which 3 Ba are now 3.74 Å away), and lies 0.4 Å off the site.", "The remaining notes are on the crystal's structure and ground state.", "In r²SCAN+rVV10, a gap as narrow as this crystal's is often half the real one, or less."], "on_the_method": {"known_error": "Only two deep acceptors' levels were checked, which were 0.06 and 0.13 eV deeper than measured."}}, "run_times": {"this_property": ["Our DFT code, r²SCAN single point, 2 runs (6 atoms): 6 s (75 k-points) and 8 s (320 k-points) on 4 vCPUs (AMD EPYC).", "Our DFT code, r²SCAN single point with band energies, 2 runs (6 atoms, 196 k-points): 8 s (bands at 3 k-points) and 19 s (bands at 76 k-points) on 4 vCPUs (AMD EPYC).", "Our DFT code, HSE06 single point (6 atoms, 108 k-points): 23 s on 16 vCPUs (Intel Xeon).", "Our DFT code, r²SCAN single point with band energies (6 atoms, 196 k-points, bands at 4 k-points): 10 s on 4 vCPUs (Intel Xeon).", "Our DFT code, r²SCAN DFPT permittivity and Born charges with their ground state (6 atoms, 75 k-points): 5.0 min on 4 vCPUs (Intel Xeon).", "Our DFT code, r²SCAN DFPT Γ-point phonons with their ground state (6 atoms, 75 k-points): 16 min on 4 vCPUs (Intel Xeon).", "pydefect, finite-size charge corrections, 13 runs: 2 to 3 s each on 4 vCPUs, summing to 29 s.", "Its runs, timed or not, include those on the perfect crystal, and the semilocal search for the defect's structures."]}}